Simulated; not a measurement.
{"formula": "TaVO5", "space_group": "P2_1/c", "property": "surface energy and band edges", "of": {"face": "(1 0 0)", "terminations": ["O, with V at 1.68 Å and 2 O at 2.04 Å beneath it as cut", "O, with V at 1.68 Å and O at 1.99 Å beneath it as cut"]}, "method": {"name": "r²SCAN on a slab, with HSE06 for the band edges that are marked so", "program": "dft", "known_error": "In our tests on ten faces, ionisation energies were on average 0.4 eV off in HSE06 and 0.8 in r²SCAN, and up to 1.1 and 1.7 too low (MgO), and seven faces' affinities 0.3 and 0.4 eV off on average, and up to 0.9 and 1.2; the surface energy is untested."}, "notes": ["The band edges are the crystal's own, and leave out the face's states in the gap, which either side may hold.", "The cut isn't flat, but goes round some atoms.", "The cut breaks 5.2 Ta–O (1.96 Å) bonds per nm², for the two new faces together.", "The slab's two sides differ, so its energy and stress are their means, and any pair of numbers is in the order of the terminations.", "The slab is bare and stoichiometric. A learned potential (PET-OMat) chose its cut and starting positions, from which r²SCAN relaxed it, with its middle held. A reconstruction may have been missed.", "The values leave out spin–orbit coupling.", "The remaining notes are on the crystal's structure and ground state.", "In our tests on thirteen oxides of pentavalent V, the gap in r²SCAN was from 13% narrower than the measured one to 30% wider, and more often wider."], "caution": "Some of these results are doubtful; see the notes after them.", "values": {"mean_surface_energy_J_per_m2": 0.61, "ionisation_energy_eV": [8.82, 8.81], "electron_affinity_eV": [6.2, 6.19], "ionisation_energy_hse06_eV": [9.55, 9.55], "electron_affinity_hse06_eV": [5.94, 5.93], "filled_surface_states_above_valence_top_eV": 0.25, "mean_tensile_surface_stress_averaged_over_directions_N_per_m": 0.0, "outer_atoms_move_out_from_slab_middle_A": [{"O": -0.17}, {"O": -0.17}]}, "structure": {"cell": {"a": 13.778, "b": 5.53, "c": 13.901, "beta": 120.34}, "sites": [["Ta", "4e", 0.0587, 0.2472, 0.3578], ["Ta", "4e", 0.4413, 0.7486, 0.7991], ["V", "4e", 0.1544, 0.7406, 0.562], ["V", "4e", 0.3457, 0.2424, 0.9076], ["O", "4e", 0.0054, 0.5197, 0.2604], ["O", "4e", 0.0768, 0.7452, 0.1268], ["O", "4e", 0.1194, 0.5251, 0.9724], ["O", "4e", 0.128, 0.0237, 0.9925], ["O", "4e", 0.2045, 0.248, 0.3654], ["O", "4e", 0.2953, 0.7425, 0.1611], ["O", "4e", 0.3749, 0.522, 0.3669], ["O", "4e", 0.378, 0.0234, 0.3509], ["O", "4e", 0.423, 0.2371, 0.5499], ["O", "4e", 0.4971, 0.0192, 0.757]], "relaxed_in": "r²SCAN", "starting_structure": "a calculated one from the Materials Project", "slab": {"atoms": 112, "thickness_A": 23.8, "surface_cell": {"a": 5.53, "b": 13.9, "gamma": 90.0}}}, "ground_state": {"method": "r²SCAN", "program": "dft", "energy_above_hull_meV_per_atom": 0, "magnetic_order": "none"}, "notes_on_the_results": {"notes": ["The surface energy isn't converged with thickness: a thinner slab gives 0.71 J/m².", "The surface stress isn't converged with thickness: a thinner slab gives 0.2 N/m."]}, "run_times": {"this_property": ["The learned potential PET-OMat, first guess at the structure, which DFT may not use (56 atoms): 17 s on 4 vCPUs (AMD EPYC).", "The learned potential PET-OMat, screening and relaxations of candidate slabs, 4 runs: from 4.0 min (at most 128 atoms, 1 face) to 19 min (at most 200 atoms, 8 faces) on 16 vCPUs (AMD EPYC), summing to 47 min.", "r²SCAN relaxation in a fixed cell, 7 runs (cell with vacuum): from 36 s (56 atoms, 6 k-points, 5 steps) to 10 min (280 atoms, 4 k-points, 10 steps) on 16 vCPUs (AMD EPYC), summing to 22 min.", "r²SCAN single point, 13 runs: from 17 s (56 atoms, 16 k-points) to 4.1 min (280 atoms, 4 k-points, cell with vacuum) on 16 vCPUs, summing to 14 min.", "r²SCAN single point (56 atoms, 3 k-points, cell with vacuum): 31 s on 4 vCPUs (AMD EPYC).", "r²SCAN single point with band energies, 4 runs: from 12 s (56 atoms, 12 k-points, bands at 1 k-point) to 10 min (280 atoms, 4 k-points, bands at 14 k-points, cell with vacuum) on 16 vCPUs (AMD EPYC), summing to 16 min.", "HSE06 single point (56 atoms, 8 k-points): 32 s on 32 vCPUs (AMD EPYC).", "HSE06 single point, 3 runs (cell with vacuum): from 90 s (56 atoms, 3 k-points) to 3.2 min (168 atoms, 1 k-point) on 16 vCPUs (AMD EPYC), summing to 6.6 min.", "Together these used 28 vCPU-hours.", "These runs were for 4 cuts of its faces together."]}}